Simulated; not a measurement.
{"formula": "NiVF6", "space_group": "P-1", "property": "electronic permittivity and Born charges", "method": {"name": "HSE06 perturbation theory, with the ions held, on the structure from r²SCAN+U (U = 2.4 eV on Ni and 1 eV on V), in its magnetic order", "program": "dft", "known_error": "In our tests of HSE06 on 15 magnetic insulators, beside four in which it gave no value or didn't finish, the electronic permittivity was typically 6% from the measured one, and no crystal's mean error was much over 10%, except in two compounds of Eu, whose values were 20 and 51% too high."}, "notes": ["The indices and the reflectance, at normal incidence, hold well below the gap and above the vibrations, and the polarisability is by Clausius and Mossotti's relation. A single permittivity is a mean over directions, and the single index and the reflectance follow from the mean electronic permittivity. The principal indices are listed lowest first, and the birefringence is their spread.", "Tensors have x along a and y in the plane of a and b, and a Born tensor is that of the atom at its site's listed position, with a row for each direction of the field. An element's sites are numbered in the structure's order.", "The structure's stability wasn't tested in HSE06.", "The remaining notes are on the crystal's structure and ground state.", "The crystal's structure is within 0.1 Å of space group R-3.", "In our tests on five chlorides and bromides, the gap in r²SCAN with a U was up to 1.5 eV too narrow. We have tested no fluoride, whose gap may be several eV too narrow.", "r²SCAN+U can choose the wrong magnetic order, or give one to a crystal that really has none.", "With a U, an order of the d orbitals can distort a crystal far more than it really does."], "caution": "Some of these results are doubtful; see the notes after them.", "values": {"electronic_permittivity": 2.66, "refractive_index": 1.63, "principal_refractive_indices": [1.619, 1.624, 1.647], "birefringence": 0.028, "reflectance_below_the_gap": 0.057, "electronic_polarisability_Å3_per_formula_unit": 8.16, "electronic_permittivity_tensor": [[2.63, 0.01, 0], [0.01, 2.63, 0.01], [0, 0.01, 2.71]], "born_charges_e": [{"site": "Ni", "mean": 2.48, "tensor": [[2.4, -0.34, 0], [0.37, 2.4, 0.02], [-0.04, 0.01, 2.63]]}, {"site": "V", "mean": 4.7, "tensor": [[4.71, 0.51, -0.02], [-0.37, 4.62, 0.15], [0.02, 0.16, 4.76]]}, {"site": "F1", "mean": -1.21, "tensor": [[-1.28, -0.59, -0.67], [-0.56, -1.14, -0.58], [-0.67, -0.6, -1.22]]}, {"site": "F2", "mean": -1.17, "tensor": [[-0.64, 0.21, -0.15], [0.22, -1.63, 0.82], [-0.16, 0.82, -1.24]]}, {"site": "F3", "mean": -1.2, "tensor": [[-1.63, 0.3, 0.84], [0.34, -0.74, -0.33], [0.84, -0.3, -1.23]]}]}, "structure": {"cell": {"a": 4.961, "b": 4.977, "c": 5.298, "alpha": 89.74, "beta": 62.12, "gamma": 60.35}, "sites": [["Ni", "1a", 0, 0, 0], ["V", "1g", 0, 0.5, 0.5], ["F", "2i", 0.1201, 0.141, 0.2649], ["F", "2i", 0.1266, 0.2608, 0.7432], ["F", "2i", 0.4791, 0.3783, 0.2542]], "relaxed_in": "r²SCAN+U (U = 2.4 eV on Ni and 1 eV on V)", "starting_structure": "a calculated one, made by putting other elements into a structure from the Materials Project or the Crystallography Open Database and relaxing it with the learned potential PET-OMat"}, "ground_state": {"method": "r²SCAN+U", "program": "dft", "energy_above_hull_meV_per_atom": 0, "magnetic_order": "antiferromagnetic"}, "notes_on_the_results": {"notes": ["Where the gap without exact exchange is narrow or closed, as it is here, HSE06's electronic permittivity can be far off.", "The remaining notes are on the crystal's structure and ground state.", "The crystal's relaxation began in space group R-3 with 8 atoms in the primitive cell, and didn't keep that symmetry."]}, "run_times": {"this_property": ["HSE06 single point (16 atoms, 48 k-points, spin-polarised): 8.6 min on 16 vCPUs (AMD EPYC).", "HSE06 DFPT permittivity and Born charges with their ground state (16 atoms, 48 k-points, further k-points of its own for the field's response, spin-polarised): 4.2 min on 32 vCPUs (AMD EPYC).", "Together these used 4.5 vCPU-hours."]}}